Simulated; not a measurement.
{"formula": "FeAlF6", "space_group": "R-3", "property": "electric field gradients and quadrupole couplings", "method": {"name": "r²SCAN+U (U = 2.5 eV on Fe)", "program": "dft", "known_error": "In our tests on 74 crystals, none a known magnet or with a U, 83 quadrupole couplings lay typically 10% from the measured ones, but small ones can be far off, and in four salts with nearly degenerate d orbitals Fe's Mössbauer splittings were mostly 1.6 to 3 times too large."}, "notes": ["The gradients are for atoms at rest. Vzz is the tensor's principal value of largest size. A coupling is the size of eQVzz/h, for the isotope's tabulated quadrupole moment Q (Stone, IAEA, INDC(NDS)-0833, 2021).", "The gradients are those of the magnetic state, whose order, uneven filling of the orbitals or slight distortion can give a site a gradient or an asymmetry that the structure's symmetry forbids. Where it makes a site's atoms differ, the largest is given. An NQR line leaves out the hyperfine field of that order, which would split it.", "The remaining notes are on the crystal's structure and ground state.", "In our tests on five chlorides and bromides, the gap in r²SCAN with a U was up to 1.5 eV too narrow. We have tested no fluoride, whose gap may be several eV too narrow.", "r²SCAN+U can choose the wrong magnetic order, or give one to a crystal that really has none."], "structure": {"cell": {"a": 4.987, "c": 12.973}, "sites": [["Fe", "3a", 0, 0, 0], ["Al", "3b", 0, 0, 0.5], ["F", "18f", 0.013, 0.4046, 0.247]], "relaxed_in": "r²SCAN+U (U = 2.5 eV on Fe)", "starting_structure": "a calculated one from the Alexandria database"}, "values": {"sites": {"Fe": {"Vzz_1e21_V_per_m2": -0.42, "asymmetry": 0.0}, "Al": {"Vzz_1e21_V_per_m2": -0.082, "asymmetry": 0.0, "Vzz_axis": "along c", "isotope": "27Al", "quadrupole_coupling_size_MHz": 0.292, "highest_NQR_line_MHz": 0.087}, "F": {"Vzz_1e21_V_per_m2": 11.2, "asymmetry": 0.17}}}, "ground_state": {"method": "r²SCAN+U", "program": "dft", "energy_above_hull_meV_per_atom": 13, "magnetic_order": "antiferromagnetic"}, "notes_on_the_results": {"notes": ["By Löwdin's projections, Al's p orbital along the axis of Vzz holds 0.36 electrons, and the two across it 0.36 each on average. These counts move charge from anions to cations, so they compare only between sites with like neighbours, and to about 0.03 electron. In our tests an imbalance of under 0.2 electron followed the gradient poorly."]}, "run_times": {"this_property": ["r²SCAN+U single point with electric field gradients (16 atoms, 256 k-points, spin-polarised): 9 s on 16 vCPUs (AMD EPYC).", "r²SCAN+U single point (16 atoms, 256 k-points, spin-polarised): 14 s on 16 vCPUs (AMD EPYC).", "Together these used 6.1 vCPU-minutes."]}}